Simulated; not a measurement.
{"formula": "Hf5Zn4Al", "space_group": "P4/mmm", "property": "orbital make-up of the electronic states", "method": {"name": "r²SCAN, with Löwdin's projections of the states", "program": "our DFT code", "known_error": "In our tests on 61 crystals, our DFT code and VASP agreed within 0.05 eV on a centre and 1 point on a share nine times in ten, but another choice of orbitals often changes a share by 10 to 60% of itself, and typically moves a centre by 0.1 eV, or by 0.3 for an early metal's d and 0.7 for a metal's p."}, "notes": ["Our DFT code projects the states on free atoms' orbitals, made orthogonal by Löwdin's method, and our own script averages over energy, so counts and shares are approximate.", "A shell's centre is the mean energy of the middle 80% of its filled states, over all its element's atoms, and its marks are the means around their 10% and 90% points. Its count includes its share of the bonds, so a formally empty shell has one too.", "In our tests against measurement (in arXiv:1505.05245 and arXiv:2007.11150), r²SCAN put the d states of Zn and Cd 1.6 to 3.2 eV too high.", "Energies are from the Fermi level, and states are counted down to −17 eV. A shell may have gaps between its marks, so its centre is a mean and needn't be a level. Weight in a distant band can pull a mark far out, and the centre too.", "Densities of states are of both spins, and are converged to about 5%, except beside narrow peaks and in dips. Those at the Fermi level are averaged over about 0.1 eV, so beside a steep edge they take in its tail.", "The rest of the states lies in shells that aren't named, such as most elements' outer s, or in no orbital, as between the atoms. Most metals' empty p shells aren't projected on, so their neighbours' counts and shares take in part of that weight.", "These states are calculated without spin–orbit coupling, which would split Hf 5d."], "values": {"filled_shells": {"Hf 5d": {"electrons_per_atom": 3.5, "centre_eV": -2.23, "lower_mark_eV": -5.7, "upper_mark_eV": -0.6}, "Zn 3d": {"electrons_per_atom": 9.9, "centre_eV": -7.66, "lower_mark_eV": -7.9, "upper_mark_eV": -7.4}, "Al 3p": {"electrons_per_atom": 2.3, "centre_eV": -3.25, "lower_mark_eV": -6.7, "upper_mark_eV": -1.2}}, "states_at_the_fermi_level_per_eV_per_atom": 0.36, "mean_states_per_eV_per_atom_in_ranges_from_the_fermi_level": {"−1.5 to 0 eV": 0.62, "−0.3 to 0 eV": 0.26, "0 to 0.3 eV": 0.54, "0 to 1.5 eV": 0.72}, "shares_at_the_fermi_level_percent": {"Hf 5d": 81, "Al 3p": 3, "Zn 3d": 1, "the rest": 15}, "states_at_the_fermi_level_per_eV_per_atom_of_its_element": {"Hf 5d": 0.59, "Zn 3d": 0.01, "Al 3p": 0.09}}, "structure": {"cell": {"a": 3.241, "c": 16.982}, "sites": [["Hf", "1a", 0, 0, 0], ["Hf", "2g", 0, 0, 0.1964], ["Hf", "2g", 0, 0, 0.3946], ["Zn", "2h", 0.5, 0.5, 0.0979], ["Zn", "2h", 0.5, 0.5, 0.2931], ["Al", "1d", 0.5, 0.5, 0.5]], "relaxed_in": "r²SCAN", "starting_structure": "a calculated one from the Alexandria database"}, "ground_state": {"method": "r²SCAN", "program": "our DFT code", "energy_above_hull_meV_per_atom": 55, "magnetic_order": "none"}, "notes_on_the_results": {"notes": ["Within 1.5 eV of the Fermi level the density of states, per eV and atom and averaged over about 0.1 eV, is highest (0.98) at −0.90 eV. It stays above half of that from −1.68 to −0.48 eV, which reaches beyond those 1.5 eV. Within 1.5 eV of the Fermi level it is lowest (0.23) at −0.20 eV."]}, "run_times": {"this_property": ["Our DFT code, r²SCAN single point with density of states (10 atoms, 363 k-points, 1,600-point k-mesh for the density of states): 51 s on 16 vCPUs (Intel Xeon)."]}}